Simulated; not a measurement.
{"formula": "MgIrAl5", "space_group": "P4/mmm", "property": "optical response and colour of a metal", "method": {"name": "r²SCAN", "program": "dft", "known_error": "In our tests on 21 metals, its reflectance near 633 nm missed the measured one by 4 percentage points in the median, but by 19 to 28 in copper, TiN and AuAl₂, and in an earlier test by 38 in VN."}, "notes": ["The spectrum is that of independent particles, without local fields or spin–orbit coupling. The free electrons' damping isn't calculated, but taken as 0.1 eV. The transitions between bands are smeared by 0.1 eV, and their lifetimes, which would smooth peaks and dips, are left out.", "A reflectance is a flat surface's at normal incidence, and the colour is that of its mirror reflection in daylight. They and ε are means over polarisations. The film is free-standing and has that mean ε, and the sunlight is AM1.5G. The sphere is far smaller than the wavelength, and a value for a range is a mean over photon energy.", "The lowest plasmon is taken as the first energy at which ε₁ rises through zero with an ε₂ under 2, or under 5 if that zero is sharp. The strongest peak of energy loss can lie far higher. Over 8 eV ε₁ often grazes zero, so the plasmon can be many eV wide, and another zero could have counted. Its energy hasn't been tested against measurement."], "structure": {"cell": {"a": 4.27, "c": 6.503}, "sites": [["Mg", "1a", 0, 0, 0], ["Ir", "1b", 0, 0, 0.5], ["Al", "1c", 0.5, 0.5, 0], ["Al", "4i", 0, 0.5, 0.2933]], "relaxed_in": "r²SCAN", "starting_structure": "a guess, made by putting other elements into a known structure and scaling its cell"}, "values": {"unscreened_plasma_energy_of_free_electrons_eV": 4.89, "least_unscreened_plasma_energy_over_polarisations_eV": 4.81, "polarisation_of_plasmon_and_onset": "none, as they are those of the mean ε", "lowest_plasmon_eV": 16.71, "interband_onset_eV": null, "reflectance_percent": {"450 nm": 68, "550 nm": 69, "633 nm": 67, "650 nm": 66}, "permittivity_at_633_nm": {"ε1": -7.9, "ε2": 38}, "interband_ε2": {"0.5 eV": 29, "0.75 eV": 48, "1 eV": 35, "1.25 eV": 39, "1.5 eV": 47, "2 eV": 37, "3 eV": 12, "5 eV": 7.8}, "plasmonic_quality_−ε1/ε2_at_633_nm": 0.21, "colour_CIELAB": {"L*": 87, "a*": -2, "b*": 1, "C*": 3}, "sunlight_absorbed_by_an_opaque_piece_percent": 34, "daylight_through_a_10_nm_film_percent": 13, "width_of_hyperbolic_range_eV": 0.0, "absorption_of_a_small_sphere_in_water_um2_per_um3": {"400 to 700 nm": 12, "700 to 1350 nm": 3.3}, "mean_interband_ε2_from_800_to_2500_nm": 41}, "ground_state": {"method": "r²SCAN", "program": "dft", "energy_above_hull_meV_per_atom": 51, "magnetic_order": "none"}, "notes_on_the_results": {"notes": ["The free electrons' plasma energy is 4.89 eV (4.8 across c and 5.0 along c). The mean ε₁ first rises through zero at 1.01 eV, but with an ε₂ of 36 that is too damped to count as a plasmon. The lowest zero that is sharp, or has little loss, is the plasmon at 16.71 eV.", "Up to 8 eV, the mean ε₂ of the transitions between bands has local peaks of 48 at 0.8 eV and 47 at 1.5 eV. It is already over 1 at 0.3 eV, the lowest energy that is looked at, so no onset is given. A clear window, in which it stays under 1 just above the plasmon, is looked for only where the plasmon lies under 5 eV.", "At 633 nm, depending on the polarisation, it reflects 65% across c and 70% along c, a contrast of 5 points.", "The absorption of a small sphere of it in water has no strong, clear peak between 0.5 and 5 eV, but rises to 65 μm² per μm³ by 5 eV. The sphere's plasmon needs ε₁ near −3.5 and a small ε₂.", "From 0.66 eV to 0.82 eV, ε₁ is negative for one polarisation and positive for another, and that is the widest of several such stretches. But to count as hyperbolic it has to be larger in size than ε₂ in both, and no such range is 0.05 eV wide. Within that stretch it comes nearest at 0.69 eV, where ε is −3.7 + 54i across c and 3.3 + 47i along c."]}, "run_times": {"this_property": ["r²SCAN single point with independent-particle optics (7 atoms, 490 k-points, 245-point k-mesh for the optics, 65 bands, k·p interpolation between the k-points): 22 s on 4 vCPUs (AMD EPYC)."]}}